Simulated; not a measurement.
{"formula": "Cs2AgNbS4", "space_group": "Fddd", "property": "spin–orbit splittings at the band edges", "method": {"name": "r²SCAN with spin–orbit coupling", "program": "dft", "known_error": "In our tests on 11 semiconductors with no atom heavier than tellurium, r²SCAN's split-off energies were typically 5% under the measured ones (in Carrier and Wei, arXiv:cond-mat/0403409), while its gaps are usually too narrow, and its spin splittings have had only one test against measurement (Sakano et al., arXiv:1205.3005)."}, "notes": ["The bands, and so the gap, were made self-consistent with spin–orbit coupling, with no atom moved.", "The crystal has an inversion, which with time reversal keeps every level twofold, so no band's spins are split.", "Coordinates of k are in the reciprocal axes of the conventional cell.", "The remaining notes are on the crystal's structure and ground state.", "A crystal with this formula and space group has been made, but this one began from another, predicted structure, and needn't have the same arrangement of atoms.", "r²SCAN+rVV10 puts Cu's and Ag's filled d levels too high, so such a compound's gap is typically 0.6 to 1.1 eV too narrow, and can close."], "structure": {"origin_choice": 2, "cell": {"a": 5.901, "b": 13.972, "c": 24.26}, "sites": [["Cs", "16g", 0.125, 0.125, 0.3005], ["Ag", "8a", 0.125, 0.125, 0.125], ["Nb", "8b", 0.125, 0.125, 0.625], ["S", "32h", 0.0942, 0.2771, 0.8207]], "relaxed_in": "r²SCAN+rVV10", "starting_structure": "a calculated one from the Alexandria database"}, "values": {"r²SCAN_gap_without_the_coupling_eV": 2.17, "r²SCAN_gap_with_the_coupling_eV": 2.17, "valence_top_at": "near k = (0.54, 0.04, 0.04)", "conduction_bottom_at": "Γ", "valence_spin_splitting_meV": 0, "valence_spin_splitting_coefficient_α_eV_Å": 0, "conduction_spin_splitting_meV": 0, "conduction_spin_splitting_coefficient_α_eV_Å": 0}, "ground_state": {"method": "r²SCAN+rVV10", "program": "dft", "energy_above_hull_meV_per_atom": 12, "magnetic_order": "none"}, "notes_on_the_results": {"notes": ["Without the coupling, neither edge is a threefold level that lies clear of the other bands, so no split-off energy is given.", "The remaining notes are on the crystal's structure and ground state.", "The crystal lies 12 meV per atom above another structure of this formula, a measured one (COD 4027803) in space group Fddd too but with its atoms arranged differently."]}, "run_times": {"this_property": ["r²SCAN single point, 2 runs (16 atoms): 16 s (20 k-points) and 30 s (80 k-points) on 4 vCPUs (Intel Xeon).", "r²SCAN single point with band energies, 3 runs (16 atoms, 20 k-points): from 9 s (bands at 30 k-points) to 14 s (bands at 34 k-points) on 16 vCPUs (Intel Xeon), summing to 37 s.", "r²SCAN+SOC single point with band energies (16 atoms, 20 k-points, with a search for the band edges over many further k-points): 32 s on 16 vCPUs (Intel Xeon).", "Together these used 21 vCPU-minutes."]}}